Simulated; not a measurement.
{"material": "amorphous Si₂₆Te₇₄", "nominal_atomic_percent": {"Si": 26.0, "Te": 74.0}, "how_its_cells_were_made": "A learned potential (a NEP) cooled 6 melts of about 100 atoms (starting temperature 1200 K) at 0.7 K/ps, under 0.3 GPa, and another, PET-MAD, annealed them. VASP, in r²SCAN+rVV10 without spin, then relaxed each glass's atoms and volume at 0 K. The melts were cooled under a load, which was chosen to bring six trial glasses near their measured densities. So fast a quench leaves more disorder than a real glass has, and the composition may really crystallise or unmix.", "cell": "Number 4 of 6. One cell's values scatter about the glass's.", "atoms_in_the_cell": {"Si": 26, "Te": 74}, "structure": {"method": "A learned potential's quench, last relaxed in r²SCAN+rVV10 by our DFT code.", "cubic_cell_side_angstrom": 15.238, "positions_angstrom": {"Si": [[11.5, 13.64, 7.29], [2.91, 4.35, 3.98], [14.11, 4.49, 10.16], [2.28, 3.44, 10.94], [11.16, 10.63, 13.56], [1.22, 8.76, 1.28], [6.19, 14.92, 0.66], [3.71, 8.91, 10.5], [6.05, 3.16, 6.39], [14.34, 13.2, 9.65], [6.04, 11.91, 10.22], [9.19, 5.58, 11.0], [14.88, 10.37, 0.51], [12.11, 13.87, 5.06], [0.12, 2.47, 2.42], [12.57, 1.83, 15.18], [12.25, 5.05, 8.78], [8.41, 13.73, 5.25], [14.19, 0.53, 2.93], [1.76, 5.64, 11.6], [8.5, 1.55, 14.62], [2.46, 12.02, 9.67], [6.9, 11.96, 5.63], [12.83, 7.31, 6.45], [1.23, 7.84, 4.47], [4.49, 11.44, 8.53]], "Te": [[8.98, 6.51, 0.24], [9.97, 10.62, 0.57], [5.56, 5.16, 7.89], [8.16, 5.17, 2.55], [13.57, 9.67, 13.6], [8.45, 3.48, 5.7], [6.07, 1.33, 8.15], [12.45, 7.81, 0.8], [5.41, 10.17, 11.92], [7.28, 8.24, 4.94], [7.94, 7.41, 9.8], [10.25, 3.77, 9.58], [10.26, 12.57, 3.94], [5.54, 14.29, 10.79], [2.7, 13.86, 11.4], [8.76, 13.41, 12.33], [12.77, 4.78, 6.31], [0.14, 2.3, 9.94], [0.31, 6.52, 9.75], [13.56, 1.62, 12.86], [4.7, 13.72, 14.24], [3.83, 2.3, 12.37], [0.78, 12.64, 0.43], [0.94, 13.03, 7.92], [4.53, 2.48, 4.49], [4.63, 12.81, 6.42], [13.35, 4.42, 12.61], [11.05, 8.24, 4.87], [4.36, 8.97, 8.07], [6.31, 2.22, 0.46], [11.42, 13.03, 12.74], [0.1, 6.83, 2.5], [3.34, 1.2, 8.14], [7.49, 0.49, 4.01], [4.1, 6.58, 11.39], [12.66, 14.98, 9.04], [2.27, 1.92, 1.24], [6.85, 10.72, 3.43], [13.16, 10.98, 9.81], [8.33, 1.6, 12.1], [14.13, 12.38, 4.56], [1.42, 9.94, 10.74], [5.4, 14.16, 2.93], [8.55, 11.86, 9.83], [7.46, 10.94, 14.64], [8.67, 14.42, 0.28], [6.57, 6.77, 14.23], [9.89, 9.35, 11.68], [13.09, 14.75, 0.88], [10.91, 6.8, 12.46], [3.51, 12.09, 0.93], [0.55, 3.64, 4.58], [11.99, 7.56, 8.84], [2.34, 9.83, 3.3], [10.33, 2.93, 0.42], [15.04, 13.45, 12.01], [0.73, 6.1, 13.87], [11.62, 11.1, 7.52], [11.63, 6.26, 3.08], [8.32, 6.01, 7.13], [13.09, 10.19, 2.32], [2.76, 7.96, 14.69], [9.27, 14.82, 7.35], [3.12, 6.43, 5.45], [2.87, 3.94, 8.4], [15.01, 8.65, 6.39], [7.31, 4.22, 12.04], [5.84, 6.32, 3.32], [12.36, 1.09, 4.56], [3.11, 4.55, 1.43], [5.97, 8.96, 0.64], [8.03, 10.31, 7.12], [0.72, 14.38, 4.03], [13.68, 3.81, 1.13]]}}, "density": {"method": "The volume that VASP's r²SCAN+rVV10 gave after the learned potential's quench.", "known_error": "It was about 4% under the measured density in 32 chalcogenide glasses and films.", "g_per_cm3": 4.77}, "thermal_conductivity": {"method": "Calculated by the harmonic theory of Allen and Feldman, in r²SCAN+rVV10 without spin, by our plane-wave PAW DFT code. That relaxed the cell's atoms again at its volume, to 0.003 eV/Å, and found its force constants by perturbation theory, at 300 eV and Γ. They were interpolated to 4×4×4 wavevectors. The long-ranged forces of the Born charges are left out in this cell, where the filled and empty levels at that k-point, which may be a defect's, lie within 0.5 eV, and the levels there are smeared by 0.05 eV. A mode's diffusivity sums its couplings to the others by the heat flux, and we gave that sum's delta function a Gaussian's standard deviation of 0.3 meV, which is four spacings of the lower half of the modes. The modes have Bose–Einstein statistics, and the structure is frozen at every temperature. Anharmonicity, the long free paths of sound waves, any electrons' heat and a film's interfaces are left out.", "known_error": "It usually reads low, and it failed its check on changes. For about 35 chalcogenide glasses and films at room temperature, it gave a median of about 0.75 of the measured value, and 0.6 to 1.15 for eight in ten. Most bulk selenides read about 0.7, as did Ge₂Sb₂Te₅, the best-measured film, while one laboratory's films and two Te-rich glasses mostly read high. It followed the changes among bulk Ge–Ga–Se glasses, but among like tellurides it did worse than assuming none. Other temperatures are unchecked, and many such glasses soften or crystallise below 600 K.", "at_300_k_w_per_m_k": 0.124, "along_x_y_and_z_at_300_k_w_per_m_k": [0.135, 0.108, 0.128], "by_temperature_w_per_m_k": {"100 K": 0.116, "150 K": 0.12, "200 K": 0.122, "250 K": 0.123, "300 K": 0.124, "400 K": 0.124, "500 K": 0.125, "600 K": 0.125}}, "run_times": ["r²SCAN+rVV10 relaxation, perturbation theory and Allen–Feldman sums in our DFT code (100 atoms): 2,689 s on 16 vCPUs (AMD EPYC)."]}